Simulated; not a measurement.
{"formula": "Sr2MnPt4Ga3", "space_group": "P-4m2", "property": "relaxed structure and formation energy", "method": {"name": "r²SCAN", "program": "our DFT code", "known_error": "On magnetic metals in our tests, it missed measured formation enthalpies by 0.08 eV per atom and volumes by 2% on average. Its competing phases and elements may have used any of our builds. Put on one zero, their energies agreed within 0.13 meV per atom in nine of ten, but about one magnetic run in fifty ended in another state."}, "notes": ["A learned potential took the relaxation's first steps, and DFT finished it. No distortion of lower symmetry was looked for, except any that an order of spins or orbitals brings, so the crystal may be unstable against one.", "The values with spin–orbit coupling rest on a further run, with no atom moved and the spins started along c. All the others leave it out. In our tests on six compounds, our DFT code and VASP differed by 0.01 eV per atom on average in the coupling's effect on the formation energy.", "The hull is built from a list of measured and predicted phases of these elements, in the same method. Most of those were relaxed by a learned potential and then loosely by DFT, which in a few left the potential's cell as it was.", "In our tests the cohesive energies of 22 transition metals missed by 0.4 eV per atom on average, and a compound carries its elements' errors in proportion.", "The states at the Fermi level are averaged over about 0.1 eV.", "A label such as Pt1 counts that element's sites, in the structure's order.", "Our list of phases has no other structure of this formula, so none was compared.", "r²SCAN can give a metal moments that are too large, or that the real one lacks, and can choose the wrong order."], "values": {"formation_energy_eV_per_atom": -0.887, "energy_above_hull_meV_per_atom": 9, "cohesive_energy_eV_per_atom": 4.69, "band_gap_eV": 0.0, "states_at_fermi_level_per_eV_per_atom": 0.46, "unenhanced_sommerfeld_coefficient_mJ_per_K2_per_mol_of_atoms": 1.09, "density_g_per_cm3": 10.31, "volume_Å3_per_atom": 19.64, "magnetic_order": "antiferromagnetic", "kind_of_order_is_decided_in_this_method": true, "net_moment_μB_per_formula_unit": 0.0, "formation_energy_with_spin_orbit_eV_per_atom": -0.864, "band_gap_with_spin_orbit_eV": 0.0, "states_at_fermi_level_with_spin_orbit_per_eV_per_atom": 0.41, "dimensions_of_bonding": 3, "is_polar": false, "nearest_neighbours_Å": {"Pt–Ga": 2.55, "Mn–Pt": 2.59, "Sr–Pt": 3.26}, "neighbours": {"Sr": "8 Pt (4 at 3.26 and 4 at 3.43 Å), 6 Ga (4 at 3.27 and 2 at 3.47 Å) and 2 Mn at 3.47 Å", "Mn": "4 Pt at 2.59 Å, 4 Ga at 3.01 Å and 4 Sr at 3.47 Å [distorted cuboctahedron]", "Pt1 and Pt2": "4 Ga at 2.55 Å, 4 Pt at 3.01 Å and 4 Sr at 3.43 Å [distorted cuboctahedron]", "Pt3": "3 Ga (1 at 2.56 and 2 at 2.59 Å), 2 Mn at 2.59 Å and 4 Sr at 3.26 Å", "Ga1": "4 Pt at 2.59 Å, 4 Mn at 3.01 Å and 4 Sr at 3.47 Å [distorted cuboctahedron]", "Ga2": "5 Pt (4 at 2.55 and 1 at 2.56 Å) and 4 Sr at 3.27 Å"}, "lowest_mixture_of_other_formulas": [{"formula": "SrPt2Ga2", "space_group": "P4/nmm", "share_of_atoms": 0.5, "formation_energy_eV_per_atom": -0.935, "structure_is_from": "Alexandria"}, {"formula": "SrPtGa", "space_group": "P2_13", "share_of_atoms": 0.3, "formation_energy_eV_per_atom": -0.92, "structure_is_from": "Alexandria"}, {"formula": "MnPt", "space_group": "P4/mmm", "share_of_atoms": 0.2, "formation_energy_eV_per_atom": -0.76, "structure_is_from": "the Materials Project"}], "energy_above_that_mixture_meV_per_atom": 9}, "structure": {"cell": {"a": 4.25, "c": 10.875}, "sites": [["Sr", "2g", 0, 0.5, 0.2526], ["Mn", "1a", 0, 0, 0], ["Pt", "1c", 0.5, 0.5, 0.5], ["Pt", "1d", 0, 0, 0.5], ["Pt", "2g", 0, 0.5, 0.8643], ["Ga", "1b", 0.5, 0.5, 0], ["Ga", "2g", 0, 0.5, 0.6293]], "relaxed_in": "r²SCAN", "before_relaxation": {"source": "a calculated one from the Alexandria database", "space_group": "P-4m2", "cell": {"a": 4.262, "c": 11.026}, "sites": [["Sr", "2g", 0, 0.5, 0.2502], ["Mn", "1a", 0, 0, 0], ["Pt", "1c", 0.5, 0.5, 0.5], ["Pt", "1d", 0, 0, 0.5], ["Pt", "2g", 0, 0.5, 0.8625], ["Ga", "1b", 0.5, 0.5, 0], ["Ga", "2g", 0, 0.5, 0.6303]]}}, "notes_on_the_results": {"notes": ["The formation energy is relative to fcc Sr (ferromagnetic in r²SCAN, unlike the real metal; the moments lower that metal by about 8 meV per Sr atom), antiferromagnetic δ-Mn (lower in r²SCAN than its usual form), fcc Pt and α-Ga."]}, "run_times": {"relaxation_and_ground_state": ["The learned potential PET-OMat, first guess at the structure, which DFT may not use (10 atoms): 9 s on 4 vCPUs (AMD EPYC).", "Our DFT code, r²SCAN single point, 4 runs (10 atoms, spin-polarised): from 19 s (64 k-points) to 52 s (432 k-points) on 4 vCPUs (AMD EPYC), summing to 2.3 min.", "Our DFT code, r²SCAN single point, 7 runs (spin-polarised): from 21 s (20 atoms, 128 k-points, light settings) to 55 s (40 atoms, 81 k-points, light settings) on 16 vCPUs (AMD EPYC), summing to 3.5 min.", "Our DFT code, r²SCAN relaxation, 3 runs (spin-polarised): from 22 s (10 atoms, 196 k-points, 7 steps) to 43 s (20 atoms, 100 k-points, 6 steps) on 16 vCPUs (AMD EPYC), summing to 90 s.", "Our DFT code, r²SCAN single point with band energies (20 atoms, 243 k-points, bands at 60 k-points, spin-polarised): 67 s on 16 vCPUs (AMD EPYC).", "Our DFT code, r²SCAN single point with density of states (20 atoms, 75 k-points, 600-point k-mesh for the density of states, spin-polarised): 43 s on 16 vCPUs (AMD EPYC).", "Our DFT code, r²SCAN+SOC single point with density of states (20 atoms, 75 k-points, 600-point k-mesh for the density of states): 88 s on 16 vCPUs (AMD EPYC).", "Together these used 2.4 vCPU-hours."]}}